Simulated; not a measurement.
{"formula": "Rb2PtClF3", "space_group": "Amm2", "property": "orbital make-up of the electronic states", "method": {"name": "r²SCAN, with Löwdin's projections of the states", "program": "our DFT code", "known_error": "In our tests on 61 crystals, our DFT code and VASP agreed within 0.05 eV on a centre and 1 point on a share nine times in ten, but another choice of orbitals often changes a share by 10 to 60% of itself, and typically moves a centre by 0.1 eV, or by 0.3 for an early metal's d and 0.7 for a metal's p."}, "notes": ["Our DFT code projects the states on free atoms' orbitals, made orthogonal by Löwdin's method, and our own script averages over energy, so counts and shares are approximate.", "A shell's centre is the mean energy of the middle 80% of its filled states, over all its element's atoms, and its marks are the means around their 10% and 90% points. Its count includes its share of the bonds, so a formally empty shell has one too.", "What a shell has below the lowest energy that is counted, as in the 2s bands of N, O and F, is left out, so its count can be short.", "Energies are from the valence-band top, and states are counted down to −12 eV, or −17 for Rb 4p. A shell may have gaps between its marks, so its centre is a mean and needn't be a level. Weight in a distant band can pull a mark far out, and the centre too.", "The shares of the highest filled and the lowest empty state are means over any states that are degenerate with them. Those within 0.3 eV can differ, since a flatter band nearby can outweigh that state.", "The rest of the states lies in shells that aren't named, such as most elements' outer s, or in no orbital, as between the atoms. Most metals' empty p shells aren't projected on, so their neighbours' counts and shares take in part of that weight.", "These states are calculated without spin–orbit coupling, which would split Pt 5d and Rb 4p.", "The remaining notes are on the crystal's structure and ground state.", "In our tests on compounds of Rh, Ir, Pd, Pt or Au with oxygen or a halogen, the gap in r²SCAN was typically 30 to 50% narrower than HSE06's, which may itself be too wide.", "With spin–orbit coupling a gap in r²SCAN is usually too narrow, so it needn't be nearer the real one than the gap without."], "values": {"filled_shells": {"Rb 4p": {"electrons_per_atom": 6.0, "centre_eV": -9.77, "lower_mark_eV": -10.0, "upper_mark_eV": -9.6}, "Pt 5d": {"electrons_per_atom": 8.4, "centre_eV": -1.55, "lower_mark_eV": -5.6, "upper_mark_eV": -0.2}, "Cl 3p": {"electrons_per_atom": 5.5, "centre_eV": -2.85, "lower_mark_eV": -4.8, "upper_mark_eV": -0.7}, "F 2p": {"electrons_per_atom": 5.7, "centre_eV": -4.38, "lower_mark_eV": -6.0, "upper_mark_eV": -2.5}}, "shares_within_0.3_eV_of_the_valence_band_top_percent": {"Pt 5d": 70, "Cl 3p": 18, "F 2p": 7, "the rest": 5}, "shares_within_0.3_eV_of_the_conduction_band_bottom_percent": {"Pt 5d": 58, "F 2p": 22, "Cl 3p": 12, "the rest": 8}, "shares_of_the_highest_filled_state_percent": {"Pt 5d": 81, "F 2p": 3, "Cl 3p": 2, "the rest": 14}, "shares_of_the_lowest_empty_state_percent": {"Pt 5d": 57, "F 2p": 20, "Cl 3p": 11, "the rest": 11}}, "structure": {"cell": {"a": 3.874, "b": 9.842, "c": 8.251}, "sites": [["Rb", "4d", 0, 0.2189, 0], ["Pt", "2b", 0.5, 0, 0.2726], ["Cl", "2b", 0.5, 0, 0.5483], ["F", "2b", 0.5, 0, 0.0279], ["F", "4e", 0.5, 0.2019, 0.2649]], "relaxed_in": "r²SCAN", "starting_structure": "a calculated one from the Open Quantum Materials Database"}, "ground_state": {"method": "r²SCAN", "program": "our DFT code", "energy_above_hull_meV_per_atom": 37, "magnetic_order": "none"}, "notes_on_the_results": {"notes": ["The highest energy at which Rb 4p holds most of the states is −9.42 eV, and the next band begins 3.00 eV above that."]}, "run_times": {"this_property": ["Our DFT code, r²SCAN single point with density of states (7 atoms, 112 k-points, 1,134-point k-mesh for the density of states): 25 s on 16 vCPUs (Intel Xeon)."]}}